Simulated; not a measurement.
{"formula": "C14H17NO2", "space_group": "P2_1", "property": "orbital make-up of the electronic states", "method": {"name": "r²SCAN+rVV10, with Löwdin's projections of the states", "program": "our DFT code", "known_error": "In our tests on 61 crystals, our DFT code and VASP agreed within 0.05 eV on a centre and 1 point on a share nine times in ten, but another choice of orbitals often changes a share by 10 to 60% of itself, and typically moves a centre by 0.1 eV, or by 0.3 for an early metal's d and 0.7 for a metal's p."}, "notes": ["Our DFT code projects the states on free atoms' orbitals, made orthogonal by Löwdin's method, and our own script averages over energy, so counts and shares are approximate.", "A shell's centre is the mean energy of the middle 80% of its filled states, over all its element's atoms, and its marks are the means around their 10% and 90% points. Its count includes its share of the bonds, so a formally empty shell has one too.", "Energies are from the valence-band top, and states are counted down to −12 eV. A shell may have gaps between its marks, so its centre is a mean and needn't be a level. Weight in a distant band can pull a mark far out, and the centre too.", "The shares of the highest filled and the lowest empty state are means over any states that are degenerate with them. Those within 0.3 eV can differ, since a flatter band nearby can outweigh that state.", "The rest of the states lies in shells that aren't named, such as most elements' outer s, or in no orbital, as between the atoms.", "The remaining notes are on the crystal's structure and ground state.", "In a crystal of molecules, the gap in r²SCAN+rVV10 was typically 35 to 45% narrower than by G₀W₀ in our tests."], "caution": "Some of these results are doubtful; see the notes after them.", "values": {"filled_shells": {"C 2p": {"electrons_per_atom": 2.8, "centre_eV": -4.51, "lower_mark_eV": -8.8, "upper_mark_eV": -1.0}, "H 1s": {"electrons_per_atom": 0.7, "centre_eV": -5.09, "lower_mark_eV": -10.2, "upper_mark_eV": -2.1}, "O 2p": {"electrons_per_atom": 4.7, "centre_eV": -2.97, "lower_mark_eV": -7.1, "upper_mark_eV": -0.2}, "N 2p": {"electrons_per_atom": 3.5, "centre_eV": -4.79, "lower_mark_eV": -10.3, "upper_mark_eV": -0.2}}, "shares_within_0.3_eV_of_the_valence_band_top_percent": {"C 2p": 51, "O 2p": 28, "N 2p": 15, "H 1s": 4, "the rest": 2}, "shares_within_0.3_eV_of_the_conduction_band_bottom_percent": {"C 2p": 86, "H 1s": 4, "O 2p": 1, "N 2p": 1, "the rest": 8}, "shares_of_the_highest_filled_state_percent": {"C 2p": 53, "O 2p": 37, "H 1s": 5, "N 2p": 4, "the rest": 1}, "shares_of_the_lowest_empty_state_percent": {"C 2p": 86, "H 1s": 3, "the rest": 10}}, "structure": {"cell": {"a": 7.61, "b": 7.831, "c": 9.927, "beta": 109.87}, "sites": [["C", "2a", -0.0007, 0, 0.3643], ["C", "2a", 0.0189, 0.5457, 0.7891], ["C", "2a", 0.0275, 0.8683, 0.785], ["C", "2a", 0.1458, 0.7055, 0.8222], ["C", "2a", 0.1748, 0.5731, 0.6169], ["C", "2a", 0.2014, 0.7056, 0.0854], ["C", "2a", 0.2774, 0.7126, 0.9757], ["C", "2a", 0.3137, 0.7161, 0.2282], ["C", "2a", 0.4196, 0.7903, 0.7521], ["C", "2a", 0.4181, 0.2432, 0.8454], ["C", "2a", 0.4411, 0.2331, 0.1045], ["C", "2a", 0.4709, 0.7295, 0.0103], ["C", "2a", 0.4943, 0.237, 0.7368], ["C", "2a", 0.5027, 0.7964, 0.6327], ["H", "2a", 0.009, 0.8633, 0.3877], ["H", "2a", 0.0519, 0.3827, 0.1425], ["H", "2a", 0.0699, 0.3641, 0.3248], ["H", "2a", 0.0514, 0.6901, 0.0577], ["H", "2a", 0.0879, 0.4434, 0.8627], ["H", "2a", 0.1159, 0.0709, 0.1993], ["H", "2a", 0.122, 0.0609, 0.4415], ["H", "2a", 0.1156, 0.9815, 0.7969], ["H", "2a", 0.2528, 0.7061, 0.3121], ["H", "2a", 0.2682, 0.2577, 0.8184], ["H", "2a", 0.3219, 0.3208, 0.0735], ["H", "2a", 0.3778, 0.9217, 0.7643], ["H", "2a", 0.3957, 0.8406, 0.5337], ["H", "2a", 0.3887, 0.1059, 0.1178], ["H", "2a", 0.3867, 0.3923, 0.3367], ["H", "2a", 0.4054, 0.2459, 0.6255], ["H", "2a", 0.4762, 0.5668, 0.5682], ["O", "2a", 0.2325, 0.5358, 0.5182], ["O", "2a", 0.4159, 0.1414, 0.3893], ["N", "2a", 0.2519, 0.6853, 0.7234]], "relaxed_in": "r²SCAN+rVV10", "starting_structure": "a measured one from the Crystallography Open Database"}, "ground_state": {"method": "r²SCAN+rVV10", "program": "our DFT code", "energy_above_hull_meV_per_atom": 131, "magnetic_order": "none"}, "notes_on_the_results": {"notes": ["What a shell has below the lowest energy that is counted, as in the 2s bands of N, O and F, is left out, so its count can be short. That limit may run through a band here, so the marks and centres of H 1s and N 2p may depend on it."]}, "run_times": {"this_property": ["Our DFT code, r²SCAN+rVV10 single point with density of states (68 atoms, 48 k-points, 336-point k-mesh for the density of states): 2.8 min on 16 vCPUs (AMD EPYC)."]}}